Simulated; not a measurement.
{"formula": "CaPbCu2F8", "space_group": "I-4", "property": "relaxed structure and formation energy", "method": {"name": "r²SCAN+U (U = 3 eV on Cu)", "program": "dft", "known_error": "On oxides, oxysalts and halides of mono- and divalent Cu in our tests, each left out of the fit of its elements' energies, it missed measured formation enthalpies by 0.02 eV per atom on average. Its competing phases and elements may have used any of our builds. Put on one zero, their energies agreed within 0.13 meV per atom in nine of ten, but about one magnetic run in fifty ended in another state."}, "notes": ["A learned potential took the relaxation's first steps, and DFT finished it. No distortion of lower symmetry was looked for, except any that an order of spins or orbitals brings, so the crystal may be unstable against one.", "The values with spin–orbit coupling rest on a further run, with no atom moved and the spins started along c. All the others leave it out. In our tests on four compounds of Pb, formation energies lay 0.12 eV per atom below measured enthalpies on average without the coupling, and 0.03 below with it.", "The hull is built from a list of measured and predicted phases of these elements, in the same method. Most of those were relaxed by a learned potential and then loosely by DFT, which in a few left the potential's cell as it was.", "The energies of the metals with a U, and of O₂, F₂ and Cl₂, each have a shift that is fitted to measured formation enthalpies.", "A label such as Cu1 counts that element's sites, in the structure's order.", "The formation energy is relative to fcc Ca, fcc Pb, Cu's fitted energy and F₂'s fitted energy.", "Our list of phases has no other structure of this formula, so none was compared.", "In our tests on five chlorides and bromides, the gap in r²SCAN with a U was up to 1.5 eV too narrow. We have tested no fluoride, whose gap may be several eV too narrow.", "r²SCAN+U can choose the wrong magnetic order, or give one to a crystal that really has none.", "Where Cu is beyond divalent, the gap and the moments can be false: r²SCAN with a U gave both to LaCuO₃, whose films are paramagnetic metals (Wang et al., arXiv:2504.07369, 2025)."], "caution": "Some of these results are doubtful; see the notes after them.", "values": {"formation_energy_eV_per_atom": -2.586, "energy_above_hull_meV_per_atom": 77, "band_gap_eV": 2.48, "gap_is_direct": false, "least_direct_gap_eV": 2.51, "density_g_per_cm3": 5.27, "volume_Å3_per_atom": 13.82, "magnetic_order": "ferrimagnetic", "kind_of_order_is_decided_in_this_method": false, "net_moment_μB_per_formula_unit": 0.0, "formation_energy_with_spin_orbit_eV_per_atom": -2.554, "band_gap_with_spin_orbit_eV": 2.46, "dimensions_of_bonding": 3, "is_polar": false, "nearest_neighbours_Å": {"Cu–F": 1.89, "Ca–F": 2.31, "Pb–F": 2.47}, "neighbours": {"Ca": "8 F (4 at 2.31 and 4 at 2.42 Å) [CaF₈ triangular dodecahedron]", "Pb": "8 F (4 at 2.47 and 4 at 2.59 Å) [PbF₈ triangular dodecahedron]", "Cu1": "4 F at 1.90 Å [CuF₄, with angles of 95 and 145°]", "Cu2": "4 F at 1.89 Å [CuF₄, with angles of 97 and 139°]", "F1": "1 Cu at 1.89 Å, 1 Ca at 2.42 Å and 1 Pb at 2.47 Å", "F2": "1 Cu at 1.90 Å, 1 Ca at 2.31 Å and 1 Pb at 2.59 Å"}, "shortest_distances_of_other_pairs_Å": {"Ca–Pb": 3.86, "Ca–Cu": 3.86, "Pb–Cu": 3.86, "Cu–Cu": 3.86}, "lowest_mixture_of_other_formulas": [{"formula": "CaCuF4", "space_group": "I4/mcm", "share_of_atoms": 0.5, "formation_energy_eV_per_atom": -3.088, "structure_is_from": "the Materials Project"}, {"formula": "Pb2CuF6", "space_group": "P2_1/c", "share_of_atoms": 0.375, "formation_energy_eV_per_atom": -2.358, "structure_is_from": "our own calculations"}, {"formula": "CuF2", "space_group": "P2_1/c", "share_of_atoms": 0.125, "formation_energy_eV_per_atom": -1.878, "structure_is_from": "the Materials Project"}], "energy_above_that_mixture_meV_per_atom": 77}, "structure": {"cell": {"a": 5.567, "c": 10.699}, "sites": [["Ca", "2a", 0, 0, 0], ["Pb", "2c", 0, 0.5, 0.25], ["Cu", "2b", 0, 0, 0.5], ["Cu", "2d", 0, 0.5, 0.75], ["F", "8g", 0.1257, 0.2077, 0.8124], ["F", "8g", 0.1624, 0.7194, 0.446]], "relaxed_in": "r²SCAN+U (U = 3 eV on Cu)", "before_relaxation": {"source": "a calculated one from the Alexandria database", "space_group": "I-4", "cell": {"a": 5.63, "c": 10.862}, "sites": [["Ca", "2a", 0, 0, 0], ["Pb", "2c", 0, 0.5, 0.25], ["Cu", "2b", 0, 0, 0.5], ["Cu", "2d", 0, 0.5, 0.75], ["F", "8g", 0.1275, 0.207, 0.8097], ["F", "8g", 0.1604, 0.7147, 0.4477]]}}, "notes_on_the_results": {"notes": ["The lowest orders that were compared lie within 1 meV per magnetic atom of each other, so in this method the crystal would order only below about 10 K, if at all, unless other pairs of spins couple more strongly.", "Through its 8 F, Ca shares edges with 4 Pb, and corners with 8 Cu. Through its 8 F, Pb shares edges with 4 Ca, and corners with 8 Cu. Through its 4 F, each Cu shares corners with 4 Ca and 4 Pb.", "The magnetic order is undecided, since the lowest states are too close to rank with confidence. Its opposed Cu moments are equal, as in an antiferromagnet, and it counts as ferrimagnetic only because no symmetry relates their sites.", "The gap depends on the order: in r²SCAN+U and on the same k-points, another state, with a net moment of 2.0 μB per formula unit, has a gap that is 0.06 eV narrower.", "Occupations of the d shells' natural orbitals, out of 1 for each spin, with U = 3 eV on Cu: Cu1, majority 1.00 × 2, 0.99 × 3 and minority 1.00 × 2, 0.99 × 2, 0.22; Cu2, majority 0.99 × 5 and minority 1.00 × 2, 0.99 × 2, 0.20.", "The electrons with a U may settle in several states, and this is the lowest that a search found in this cell.", "The band gap runs from the top of the valence bands at a point near k = (0.58, 0.02, 0.04) in the spin of the positive moments to the bottom of the conduction bands at Γ in the other. The least direct gap within one spin lies at a point near k = (0.6, 0.02, 0). Here k is in the reciprocal axes of the conventional cell."]}, "run_times": {"relaxation_and_ground_state": ["The learned potential PET-MAD, first guess at the structure, which DFT may not use (12 atoms): 12 s on 4 vCPUs (AMD EPYC).", "r²SCAN+U single point, 13 runs: from 5 s (12 atoms, 32 k-points, light settings) to 54 s (12 atoms, 256 k-points, spin-polarised) on 4 vCPUs, summing to 5.0 min.", "r²SCAN+U single point, 4 runs (spin-polarised): from 15 s (24 atoms, 32 k-points, light settings) to 96 s (24 atoms, 128 k-points) on 16 vCPUs (Intel Xeon), summing to 2.5 min.", "r²SCAN+U search for the lowest filling of the orbitals, 2 runs (12 atoms, 16 k-points, spin-polarised, light settings): 10 to 23 s each on 4 vCPUs (Intel Xeon).", "r²SCAN+U relaxation (12 atoms, 4×4×4 k-mesh, spin-polarised, 6 steps): 29 s on 16 vCPUs (Intel Xeon).", "r²SCAN+U single point with band energies, 3 runs (12 atoms, 256 k-points, spin-polarised): from 22 s (bands at 41 k-points) to 27 s (bands at 81 k-points) on 16 vCPUs (Intel Xeon), summing to 72 s.", "r²SCAN+U single point with band energies (12 atoms, 32 k-points, bands at 18 k-points, spin-polarised): 23 s on 4 vCPUs (Intel Xeon).", "r²SCAN+U+SOC single point with band energies (12 atoms, 32 k-points, bands at 18 k-points): 23 s on 16 vCPUs (Intel Xeon).", "Together these used 97 vCPU-minutes."]}}